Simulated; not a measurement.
{"formula": "Sc5Co2AgIn2", "space_group": "P4/mbm", "property": "magnetic ground state among collinear orders", "method": {"name": "r²SCAN", "program": "dft", "known_error": "On metals of V to Ni other than oxides and halides in our tests, it told rightly whether a magnet has a net moment or is an antiferromagnet in 82 of 96, made strong magnets' net moments 14% too large on average, and gave moments to 13 of 22 that have no magnetic order. Its competing phases and elements may have used any of our builds. Put on one zero, their energies agreed within 0.13 meV per atom in nine of ten, but about one magnetic run in fifty ended in another state."}, "notes": ["r²SCAN puts the magnetic metals Cr, Fe and Co too low in energy beside many of their compounds, so one that has been made can seem unstable, most of all where that element is among its competing phases."], "values": {"magnetic_order": "none", "kind_of_order_is_decided_in_this_method": true, "net_moment_μB_per_formula_unit": 0.0}, "structure": {"cell": {"a": 10.889, "c": 3.3}, "sites": [["Sc", "2c", 0, 0.5, 0.5], ["Sc", "8j", 0.0737, 0.2094, 0.5], ["Co", "4g", 0.3685, 0.8685, 0], ["Ag", "2a", 0, 0, 0], ["In", "4g", 0.1736, 0.6736, 0]], "relaxed_in": "r²SCAN", "starting_structure": "a calculated one from the Alexandria database"}, "ground_state": {"method": "r²SCAN", "program": "dft", "energy_above_hull_meV_per_atom": 119}, "notes_on_the_results": {"notes": ["No lower state came from starting with parallel or opposed spins."]}}